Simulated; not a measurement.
{"formula": "CaSO4", "space_group": "P6_422", "property": "spin–orbit splittings at the band edges", "method": {"name": "r²SCAN with spin–orbit coupling", "program": "dft", "known_error": "In our tests on 11 semiconductors with no atom heavier than tellurium, r²SCAN's split-off energies were typically 5% under the measured ones (in Carrier and Wei, arXiv:cond-mat/0403409), while its gaps are usually too narrow, and its spin splittings have had only one test against measurement (Sakano et al., arXiv:1205.3005)."}, "notes": ["The bands, and so the gap, were made self-consistent with spin–orbit coupling, with no atom moved.", "The remaining notes are on the crystal's structure and ground state.", "A real form can lie above another if it is made at high pressure or temperature. DFT can also misrank two forms, as r²SCAN puts rutile above anatase, and hcp Co above bcc.", "The gap in r²SCAN is typically 20 to 30% too narrow, by our tests."], "structure": {"cell": {"a": 6.987, "c": 6.28}, "sites": [["Ca", "3c", 0.5, 0, 0], ["S", "3d", 0.5, 0, 0.5], ["O", "12k", 0.1363, 0.4472, 0.6917]], "relaxed_in": "r²SCAN", "starting_structure": "a measured one from the Crystallography Open Database"}, "values": {"r²SCAN_gap_without_the_coupling_eV": 6.54, "r²SCAN_gap_with_the_coupling_eV": 6.54, "valence_top_at": "Γ", "conduction_bottom_at": "Γ", "valence_spin_splitting_meV": 0, "valence_spin_splitting_coefficient_α_eV_Å": "under 0.05", "conduction_spin_splitting_meV": 0, "conduction_spin_splitting_coefficient_α_eV_Å": "under 0.05"}, "ground_state": {"method": "r²SCAN", "program": "dft", "energy_above_hull_meV_per_atom": 13, "magnetic_order": "none"}, "notes_on_the_results": {"notes": ["Without the coupling, neither edge is a threefold level that lies clear of the other bands, so no split-off energy is given.", "Spins at the valence edge: the band's two branches lie within 1 meV of each other. Near Γ they have no splitting that is linear in k, or one with a coefficient under 0.05 eV Å.", "Spins at the conduction edge: the band's two branches lie within 1 meV of each other. Near Γ they have no splitting that is linear in k, or one with a coefficient under 0.05 eV Å.", "The remaining notes are on the crystal's structure and ground state.", "The crystal's relaxation began in space group C222 with 18 atoms in the primitive cell, and ended within 0.03 Å of the higher symmetry of space group P6_422.", "The crystal lies 13 meV per atom above another structure of this formula, a measured one (COD 9017811) in space group Cmcm."]}, "run_times": {"this_property": ["r²SCAN+SOC single point with band energies (18 atoms, 4×4×4 k-mesh, with a search for the band edges): 93 s on 16 vCPUs (AMD EPYC)."]}}